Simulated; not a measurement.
{"formula": "La2SiO5", "space_group": "C2/c", "property": "electronic permittivity and Born charges", "method": {"name": "HSE06 perturbation theory, with the ions held, on the structure from r²SCAN", "program": "dft", "known_error": "In our tests of HSE06 on 19 crystals without moments, the electronic permittivity was typically 2% from the measured one, and at worst 35% too low."}, "notes": ["The indices and the reflectance, at normal incidence, hold well below the gap and above the vibrations, and the polarisability is by Clausius and Mossotti's relation. A single permittivity is a mean over directions, and the single index and the reflectance follow from the mean electronic permittivity. The principal indices are listed lowest first, and the birefringence is their spread.", "Tensors have x along a and y in the plane of a and b, and a Born tensor is that of the atom at its site's listed position, with a row for each direction of the field. An element's sites are numbered in the structure's order.", "The structure's stability wasn't tested in HSE06.", "The remaining notes are on the crystal's structure and ground state.", "The gap in r²SCAN is typically 20 to 30% too narrow, by our tests."], "caution": "The crystal's structure or ground state is in some doubt; see the notes after the results.", "structure": {"cell": {"a": 14.846, "b": 7.052, "c": 11.072, "beta": 121.6}, "sites": [["La", "8f", 0.0369, 0.2495, 0.4628], ["La", "8f", 0.1461, 0.1235, 0.8313], ["Si", "8f", 0.1787, 0.4153, 0.3126], ["O", "8f", 0.0167, 0.0891, 0.8947], ["O", "8f", 0.0964, 0.5143, 0.1589], ["O", "8f", 0.118, 0.2203, 0.3124], ["O", "8f", 0.1913, 0.4448, 0.9386], ["O", "8f", 0.2067, 0.13, 0.6649]], "relaxed_in": "r²SCAN", "starting_structure": "a calculated one from the Alexandria database"}, "values": {"electronic_permittivity": 3.29, "refractive_index": 1.82, "principal_refractive_indices": [1.796, 1.806, 1.842], "birefringence": 0.046, "reflectance_below_the_gap": 0.084, "electronic_polarisability_Å3_per_formula_unit": 12.8, "electronic_permittivity_tensor": [[3.24, 0, -0.04], [0, 3.26, 0], [-0.04, 0, 3.38]], "born_charges_e": [{"site": "La1", "mean": 3.98, "tensor": [[3.5, -0.03, -0.29], [-0.05, 4.07, -0.03], [-0.34, -0.02, 4.37]]}, {"site": "La2", "mean": 3.98, "tensor": [[3.99, 0.36, -0.04], [0.37, 3.81, 0.13], [0.08, 0.08, 4.15]]}, {"site": "Si", "mean": 3.23, "tensor": [[3.46, 0.13, 0.33], [0.01, 3.16, 0.14], [0.17, -0.01, 3.07]]}, {"site": "O1", "mean": -2.53, "tensor": [[-2.87, 0.24, 0.43], [0.28, -2.21, 0.06], [0.41, 0.13, -2.52]]}, {"site": "O2", "mean": -2.17, "tensor": [[-1.44, -0.22, -0.33], [-0.26, -2.44, 0.4], [-0.31, 0.36, -2.62]]}, {"site": "O3", "mean": -2.19, "tensor": [[-2.02, -0.47, 0.18], [-0.39, -2.66, 0.07], [0.21, 0.07, -1.89]]}, {"site": "O4", "mean": -2.15, "tensor": [[-1.55, -0.12, -0.25], [-0.07, -2.38, 0.29], [-0.15, 0.26, -2.53]]}, {"site": "O5", "mean": -2.15, "tensor": [[-3.07, 0.33, -0.03], [0.32, -1.34, 0.18], [-0.07, 0.22, -2.03]]}]}, "measured": ["Measured on La2OSiO4 (P21/c): refractive index 1.875 (at 589 nm, greatest principal value).", "Measured on La2OSiO4 (P21/c): refractive index 1.855 (at 589 nm, middle principal value)."], "ground_state": {"method": "r²SCAN", "program": "dft", "energy_above_hull_meV_per_atom": 23, "magnetic_order": "none"}, "notes_on_the_results": {"notes": ["The remaining notes are on the crystal's structure and ground state.", "The crystal lies 23 meV per atom above another structure of this formula, one from the Materials Project in space group P2_1/c."]}, "run_times": {"this_property": ["HSE06 single point (32 atoms, 9 k-points): 25 s on 16 vCPUs (AMD EPYC).", "HSE06 DFPT permittivity and Born charges with their ground state (32 atoms, 9 k-points): 8.1 min on 32 vCPUs (AMD EPYC).", "Together these used 4.4 vCPU-hours."]}}